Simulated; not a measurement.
{"formula": "YMo16O44", "space_group": "P1", "property": "vacancy", "of": {"defect": "Mo vacancy", "charge": 0}, "method": {"name": "r²SCAN+U (U = 2.7 eV on Mo) supercell, relaxed in a fixed cell", "program": "dft", "known_error": ""}, "notes": ["Only the neutral defect was calculated, though in a crystal with a gap a charged one may cost less.", "An element's sites are numbered in the order in which the structure lists them.", "The remaining notes are on the crystal's structure and ground state.", "The gap in r²SCAN+U may be too narrow, but a U on Mo or W can also open a gap in a crystal that is really a metal.", "r²SCAN+U can choose the wrong magnetic order, or give one to a crystal that really has none.", "With a U, an order of the d orbitals can distort a crystal far more than it really does."], "caution": "Some of these results are doubtful; see the notes after them.", "values": {"formation_energy_with_its_atom_put_in_its_element_eV": null, "element_as": null, "change_of_net_moment_muB": null}, "structure": {"cell": {"a": 10.884, "b": 10.9, "c": 11.18, "alpha": 90.25, "beta": 118.83, "gamma": 119.95}, "sites": [["Y", "1a", 0, 0, 0], ["Mo", "1a", 0.1989, 0.3421, 0.625], ["Mo", "1a", 0.2303, 0.5761, 0.3822], ["Mo", "1a", 0.2544, 0.6285, 0.8704], ["Mo", "1a", 0.2725, 0.8376, 0.1505], ["Mo", "1a", 0.2786, 0.8586, 0.624], ["Mo", "1a", 0.2844, 0.1231, 0.8527], ["Mo", "1a", 0.2998, 0.1494, 0.4424], ["Mo", "1a", 0.313, 0.4349, 0.147], ["Mo", "1a", 0.6917, 0.57, 0.8525], ["Mo", "1a", 0.7057, 0.8534, 0.5582], ["Mo", "1a", 0.7222, 0.881, 0.1492], ["Mo", "1a", 0.7257, 0.1485, 0.3772], ["Mo", "1a", 0.7337, 0.163, 0.8497], ["Mo", "1a", 0.7545, 0.3763, 0.1284], ["Mo", "1a", 0.778, 0.4286, 0.6245], ["Mo", "1a", 0.8041, 0.655, 0.3771], ["O", "1a", 0.0009, 0.5258, 0.7486], ["O", "1a", 0.0077, 0.4795, 0.2538], ["O", "1a", 0.0436, 0.7697, 0.5039], ["O", "1a", 0.0922, 0.8396, 0.084], ["O", "1a", 0.1709, 0.0074, 0.9196], ["O", "1a", 0.1756, 0.0885, 0.255], ["O", "1a", 0.1755, 0.1994, 0.7428], ["O", "1a", 0.2048, 0.1983, 0.5082], ["O", "1a", 0.2265, 0.4622, 0.4958], ["O", "1a", 0.2312, 0.4787, 0.7439], ["O", "1a", 0.2325, 0.4971, 0.0002], ["O", "1a", 0.2407, 0.4457, 0.2579], ["O", "1a", 0.2457, 0.2525, 0.0832], ["O", "1a", 0.2607, 0.7227, 0.4917], ["O", "1a", 0.2709, 0.7125, 0.2519], ["O", "1a", 0.2778, 0.7786, 0.006], ["O", "1a", 0.279, 0.7568, 0.7466], ["O", "1a", 0.3058, 0.022, 0.7478], ["O", "1a", 0.3152, 0.0048, 0.5051], ["O", "1a", 0.4584, 0.0208, 0.2623], ["O", "1a", 0.4657, 0.4451, 0.7507], ["O", "1a", 0.4921, 0.269, 0.9966], ["O", "1a", 0.4982, 0.6936, 0.4954], ["O", "1a", 0.5058, 0.3086, 0.507], ["O", "1a", 0.5149, 0.7348, 0.0021], ["O", "1a", 0.5381, 0.5559, 0.2498], ["O", "1a", 0.545, 0.9804, 0.7377], ["O", "1a", 0.6896, 0.997, 0.4959], ["O", "1a", 0.6973, 0.9791, 0.2523], ["O", "1a", 0.728, 0.2453, 0.2514], ["O", "1a", 0.7294, 0.2231, 0.9942], ["O", "1a", 0.7353, 0.2877, 0.7489], ["O", "1a", 0.7427, 0.2788, 0.5026], ["O", "1a", 0.7595, 0.7526, 0.9203], ["O", "1a", 0.764, 0.5667, 0.741], ["O", "1a", 0.7757, 0.5062, 0.9963], ["O", "1a", 0.7769, 0.5273, 0.2535], ["O", "1a", 0.7766, 0.541, 0.4988], ["O", "1a", 0.7989, 0.8062, 0.49], ["O", "1a", 0.8285, 0.8041, 0.2585], ["O", "1a", 0.8337, 0.9152, 0.7461], ["O", "1a", 0.8404, 0, 0.086], ["O", "1a", 0.9147, 0.1617, 0.9162], ["O", "1a", 0.9625, 0.2334, 0.4985]], "relaxed_in": "r²SCAN+U (U = 2.7 eV on Mo)", "starting_structure": "a calculated one from the Materials Cloud three-dimensional crystals database, as copied in the data set Massive Atomic Diversity"}, "ground_state": {"method": "r²SCAN+U", "program": "dft", "energy_above_hull_meV_per_atom": 3, "magnetic_order": "ferrimagnetic"}, "notes_on_the_results": {"notes": ["Those differ slightly, which adds to the error of any difference between the runs, and can by itself fail a check.", "Another defect let the crystal relax to a form that is 6 meV per atom lower, so the crystal is unstable at 0 K, and these numbers are for the undistorted form.", "Its energy isn't settled. Of the 23 atoms over 5.0 Å away, it moves 4 by more than the 0.5 Å that is allowed. The largest such move is O's 0.75 Å, so the supercell may be too small for it, or the crystal unstable. In a supercell of 61 atoms that repeats every 10.9 Å, the calculation gave 4.34 eV for the vacancy on Mo10, against Mo's fitted energy. Relaxed again without the vacancy, the supercell stays 0.18 eV above the undistorted crystal, so the vacancy is set against the undistorted one, with only 0.05 eV taken off for that. A lone vacancy's energy in this crystal may be very different, so nothing here counts as a value. A learned potential (PET-OMat) gave DFT its first guess. Five further starting structures for DFT, on one of the sites, had a new bond or two between the vacancy's anions, or one anion moved into the empty site. Those gave no clearly lower form.", "The remaining notes are on the crystal's structure and ground state.", "The crystal's relaxation began in space group R-3 with 61 atoms in the primitive cell, and didn't keep that symmetry."]}, "run_times": {"this_property": ["The learned potential PET-OMat, relaxations of a supercell with a vacancy (60 atoms, 16 defect positions): 8.8 min on 16 vCPUs (Intel Xeon).", "r²SCAN+U relaxation in a fixed cell, 84 runs (12 k-points, spin-polarised): from 59 s (60 atoms, 7 steps) to 20 min (60 atoms, 42 steps) on 16 vCPUs, summing to 7.4 h.", "r²SCAN+U relaxation in a fixed cell, 2 runs (60 atoms, 12 k-points, spin-polarised): 27 s (34 steps) and 33 s (41 steps) on one H100 GPU.", "r²SCAN+U single point (61 atoms, 12 k-points, spin-polarised): 78 s on 4 vCPUs (AMD EPYC 9R45).", "r²SCAN+U single point (61 atoms, 48 k-points, spin-polarised): 7 s on one H100 GPU.", "r²SCAN+U single point, 2 runs (60 atoms, 48 k-points, spin-polarised): 84 s to 2.6 min each on 16 vCPUs.", "r²SCAN+U relaxation in a fixed cell, 13 runs (60 atoms, 12 k-points, spin-polarised): from 7.7 min (9 steps) to 76 min (44 steps) on 16 vCPUs, summing to 5.7 h.", "r²SCAN+U relaxation in a fixed cell, with its SCF unconverged (60 atoms, 12 k-points, spin-polarised): 11 min on 16 vCPUs (AMD EPYC).", "r²SCAN+U single point (61 atoms, 48 k-points, spin-polarised): 29 min on 16 vCPUs (Intel Xeon).", "Together these used 224 vCPU-hours and 67 s of an H100.", "Its runs, timed or not, include those on the perfect crystal, but not any shared ones behind its element's energy."]}}